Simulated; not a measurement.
{"property": "binding energies and charge levels of a defect pair", "host": "crystalline InGaZnO₄, with Ga and Zn ordered in rows", "formula": "InGaZnO4", "space_group": "P2/m", "defect": "Li on a site of Zn next to Si on a site of Ga", "symbol": "Li_Zn–Si_Ga", "method": "The defects' values and the gaps are calculated by DFT, and not measured. The main ones are the hybrid HSE06's, with PBE0's and r²SCAN's beside them where those were obtained. The program is the DFT code, a plane-wave PAW code, at 420 eV, with one mean-value k-point in each supercell. In every functional the cell is held at r²SCAN's lattice, and the host's sites and the distances between them are r²SCAN's. At each charge r²SCAN relaxed many starts in the small cell (sites, bonds made or broken, spins and random moves), and the best of those in the main cell. HSE06 then relaxed the best few at the charges that might be stable, with further starts where a carrier might settle on one atom. PBE0, whose gap is wider, relaxed HSE06's lowest states again. Charged cells have Kumagai and Oba's correction (Phys. Rev. B 89, 195205), by our own code, with the static permittivity. Band edges are the perfect crystal's in the same functional, a hybrid's from a coarse mesh plus r²SCAN's change to a fine one, and they aren't shifted to the measured gap. As a check of the size, r²SCAN's lowest structures were relaxed again in the large cell. There is no spin–orbit coupling, dispersion term or vibrational energy. Each run's spin is collinear and fixed. Open shells with no net spin were tried only on dangling bonds in a covalent crystal, or where some moments had turned over by themselves. Holes on separate anions were mostly tried only with parallel spins, so their net spin is undecided.", "known_error": "Against 60 measured levels of pairs, most of them in Si and none a deep one in an oxide, this method's HSE06 missed by 0.09 eV on average and by at most 0.42, so close levels or spins may be in the wrong order, and 14 of the 60 came out metastable or at or beyond a band's edge. Against 18 measured binding energies HSE06 missed by 0.21 eV on average and by at most 0.74, nearly always binding too strongly. Other functionals' values weren't checked against measurements. Levels in wide-gap oxides and nitrides are probably less sure, since they move with the share of exact exchange. The large cell moved about 95% of r²SCAN's levels and bindings by 0.09 eV or less, though it tends to move a layered host's further. Searching 61 defects again, with three times the random moves, found a lower state in HSE06 for 5 of them, by 0.2 to 0.5 eV, and at 7 of 183 stable charges.", "definitions": "The two parts are nearest neighbours of their kinds of site, and an interstitial lies beside its partner or on an atom beside it. A binding energy is the separate parts' energy less the pair's, so it's positive where they attract. At a fixed charge the parts share it in the cheapest way that their counted states allow, which may leave a hole (h⁺) or an electron (e⁻) to the crystal. At a given Fermi level each has its own stable charge, and electrons come and go at that level. A neutral defect is the lowest of its neutral state and its charged ones with their carriers given to the crystal, at the band's edge or self-trapped. Each charge has the lowest sites, shape and spin that were found for it, so a level may join states on unlike sites. Levels are thermodynamic. Stable charges, structures and unlabelled values are HSE06's. A level at or just beyond an edge is of a localised state, and may lie inside the real gap, above all where HSE06's is too narrow. Another functional's values are for the same charges, from its own valence band, and may lie outside its own gap. They're left out where no such state was obtained in it, or its lowest isn't counted. A state isn't counted if a carrier has over 30% of its weight spread on the far half of the atoms, so shallow, hydrogen-like levels are missing, and such a donor or acceptor shows as charged across the gap. Nor is one in which the host breaks down at an extreme charge, by joining its anions with more holes than the parts bring or by further atoms leaving their sites, though most that have a milder charge's shape do count, as do most pairs with v_O at +2. Such states weren't searched in full. A state's energy is its cell's less the perfect cell's, with its electrons exchanged at the valence band's top and no reservoir for its atoms. Its nearest atoms are in Å from its middle. An atom's moment is the spin in its share of the cell, which can be a neighbour's dangling bond's. A small v is a vacancy.", "notes_with_values_in_HSE06_unless_they_name_another_method": [], "band_gap_eV": {"HSE06": 2.98, "PBE0": 3.68, "r2SCAN": 1.78}, "binding_energies": {"at_fixed_charge": [{"reaction": "Li_Zn(0) + Si_Ga(+1) → Li_Zn–Si_Ga(+1)", "binding_eV": {"HSE06": 0.24, "PBE0": 0.25}}, {"reaction": "Li_Zn(-1) + Si_Ga(+1) → Li_Zn–Si_Ga(0)", "binding_eV": {"HSE06": 0.45, "PBE0": 0.45, "r2SCAN": 0.45, "r2SCAN_in_the_large_cell": 0.45}}], "by_fermi_level_in_HSE06": [{"fermi_level": "the valence band's top", "reaction": "Li_Zn(+1) + Si_Ga(+1) + e⁻ → Li_Zn–Si_Ga(+1)", "binding_eV": {"HSE06": 0.05}}, {"fermi_level": "mid-gap", "reaction": "Li_Zn(-1) + Si_Ga(+1) → Li_Zn–Si_Ga(0)", "binding_eV": {"HSE06": 0.45}}, {"fermi_level": "the conduction band's bottom", "reaction": "Li_Zn(-1) + Si_Ga(+1) → Li_Zn–Si_Ga(0)", "binding_eV": {"HSE06": 0.45}}], "between_neutral_defects_in_HSE06": {"binding_eV": {"HSE06": 2.84}, "with_their_carriers_in_the_crystal": ["Si_Ga(+1)"]}}, "stable_charges_in_HSE06": [1, 0], "charge_transition_levels": [{"transition": "(+1/0)", "above_valence_band_eV": {"HSE06": 0.39, "PBE0": 0.78}, "below_conduction_band_in_HSE06_eV": 2.59}], "parts_alone": {"Li_Zn": {"stable_charges_in_HSE06": [1, 0, -1], "charge_transition_levels": [{"transition": "(+1/0)", "above_valence_band_eV": {"HSE06": 0.19, "PBE0": 0.57}, "below_conduction_band_in_HSE06_eV": 2.79}, {"transition": "(0/-1)", "above_valence_band_eV": {"HSE06": 0.6, "PBE0": 0.98, "r2SCAN": 0.1}, "below_conduction_band_in_HSE06_eV": 2.39}]}, "Si_Ga": {"stable_charges_in_HSE06": [1], "charge_transition_levels": []}}, "states": [{"method": "HSE06", "charge": 2, "stable_for_fermi_levels_eV": null, "net_spin_μB": 2, "structure": "One Li lies on a 5-fold site of Zn, with 4 O at 1.88 to 2.08 Å. One Si lies 0.33 Å from a 5-fold site of Ga, with 4 O at 1.64 to 1.66 Å. Those two atoms are 3.54 Å apart. Its largest moments, in μB, are 0.85 on O and 0.80 on O.", "energy_eV": {"HSE06": 6257.861}, "of_which_Kumagai_Oba_correction_eV": 0.34}, {"method": "HSE06", "charge": 1, "stable_for_fermi_levels_eV": [0.0, 0.39], "net_spin_μB": 1, "structure": "One Li lies on a 5-fold site of Zn, with 5 O at 1.92 to 2.38 Å. One Si lies 0.30 Å from a 5-fold site of Ga, with 4 O at 1.64 to 1.67 Å. Those two atoms are 3.24 Å apart. Its largest moments, in μB, are 0.85 on O.", "energy_eV": {"HSE06": 6257.703}, "of_which_Kumagai_Oba_correction_eV": 0.008, "nearest_atoms": ["Li 0.86 1.37 0.09", "Si -0.86 -1.37 -0.09", "O -2.23 -2.17 0.32", "O -0.91 0.22 0.31", "O 0.53 -2.20 0.32", "O -0.82 -1.37 -1.76", "O 2.55 0.61 0.57", "O 0.80 1.49 -1.86", "O 0.92 3.38 0.26", "O 0.87 1.60 2.46", "O -0.87 -1.38 2.60"], "next_state_found": {"method": "HSE06", "higher_by_eV": {"HSE06": 0.28}, "net_spin_μB": 1, "structure": "One Li lies on a 5-fold site of Zn, with 4 O at 1.86 to 2.20 Å. One Si lies on a 5-fold site of Ga, with 4 O at 1.64 to 1.67 Å. Those two atoms are 3.32 Å apart. Its largest moments, in μB, are 0.77 on O."}}, {"method": "HSE06", "charge": 0, "stable_for_fermi_levels_eV": [0.39, 2.98], "net_spin_μB": 0, "structure": "One Li lies on a 5-fold site of Zn, with 5 O at 1.94 to 2.46 Å. One Si lies on a 5-fold site of Ga, with 4 O at 1.64 to 1.68 Å. Those two atoms are 3.37 Å apart.", "energy_eV": {"HSE06": 6258.092}, "of_which_Kumagai_Oba_correction_eV": 0, "nearest_atoms": ["Li 0.88 1.43 0.09", "Si -0.88 -1.43 -0.09", "O -2.24 -2.26 0.28", "O -0.94 0.15 0.31", "O 0.51 -2.27 0.30", "O -0.83 -1.43 -1.77", "O 2.54 0.55 0.56", "O 0.79 1.42 -1.86", "O 0.89 3.35 0.57", "O 0.87 1.46 2.55", "O -0.90 -1.47 2.57"], "next_state_found": {"method": "HSE06", "higher_by_eV": {"HSE06": 0.14}, "net_spin_μB": 0, "structure": "One Li lies on a 5-fold site of Zn, with 5 O at 1.94 to 2.51 Å. One Si lies on a 5-fold site of Ga, with 5 O at 1.67 to 1.94 Å. Those two atoms are 3.22 Å apart."}}], "search": {"charges_tried": [-2, -1, 0, 1, 2], "r2SCAN_relaxations_in_the_small_cell": 253, "r2SCAN_relaxations_in_the_main_cell": 14, "HSE06_relaxations": 11}, "host_crystal": {"lattice": "relaxed in r²SCAN", "primitive_cell_Å": ["6.6339 0.0247 0.0277", "-1.6478 2.8541 0.0000", "1.6985 0.9806 8.6079"], "atoms_Å": ["Ga 1.6543 2.8578 0.0470", "In 1.6927 2.8800 5.5759", "Ga 0.0327 1.9216 2.4968", "O 1.6350 2.8467 2.2002", "O 0.0520 1.9327 0.3436", "O 6.6606 1.9428 4.4664", "O 5.0066 0.9878 6.7130", "Zn 1.6929 0.9774 8.5639", "In 5.0097 2.8923 5.5897", "Zn 3.3403 1.9285 2.5878", "O 5.0529 2.9173 2.3209", "O 3.2680 1.8868 0.2505", "O 3.3670 1.9440 4.5695", "O 1.6662 0.9620 6.5822"], "static_permittivity_in_r2SCAN_xx_yy_zz": [9.2, 9.1, 17.2], "supercells": {"small": {"atoms": 84, "nearest_image_Å": 9.9}, "main": {"atoms": 168, "nearest_image_Å": 13.2, "matrix": [[-2, -3, 1], [0, 3, -1], [-1, -3, -1]], "k_point": [0.147, 0.187, -0.292]}, "large": {"atoms": 336, "nearest_image_Å": 17.3}}}, "run_times": ["search of many r²SCAN relaxations, four at a time, in the small cell, 8 runs (84 atoms): 740 to 1,711 s each on 16 vCPUs (AMD EPYC).", "r²SCAN relaxation, in the main cell, 15 runs: 83 to 544 s each on 8 vCPUs (AMD EPYC, Intel Xeon).", "HSE06 band edges, in the primitive cell (14 atoms): 20 s on 32 vCPUs (AMD EPYC).", "r²SCAN band edges, in the primitive cell, 2 runs (14 atoms): 8 to 75 s each on 32 vCPUs (AMD EPYC).", "HSE06 relaxation, in the main cell, 12 runs: 7 to 27 s each on one H100.", "r²SCAN relaxation, in the large cell: 64 s on 32 vCPUs (AMD EPYC).", "r²SCAN relaxation, in the large cell, 2 runs: 7 to 14 s each on one H100.", "PBE0 relaxation, in the main cell, 4 runs: 7 to 13 s each on one H100.", "PBE0 band edges, in the primitive cell (14 atoms): 19 s on 32 vCPUs (AMD EPYC)."]}